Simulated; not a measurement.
{"formula": "BaErCuS3", "space_group": "Cmcm", "property": "refractive index and optical absorption", "method": {"name": "r²SCAN by independent particles, moved to HSE06's gap, without excitons, local fields, phonons or spin–orbit coupling", "program": "our DFT code"}, "notes": ["The 4f electrons of Er are held in the core, so every transition from or to them is missing, and the real crystal can absorb light below these onsets.", "The onsets share the error of HSE06's gap. In our tests on 80 compounds of Cu or Ag, HSE06 missed the measured gap by 0.35 eV on average, and was usually too narrow.", "Coordinates of k are in the reciprocal axes of the conventional cell.", "The remaining notes are on the crystal's structure and ground state.", "Er is calculated as trivalent, with its 4f electrons held in the core, so their moment and levels are left out. Its PAW file is pslibrary's, regenerated with an added f projector that was set by agreement with VASP.", "r²SCAN puts Cu's and Ag's filled d levels too high, so such a compound's gap is typically 0.6 to 1.1 eV too narrow, and can close."], "caution": "The crystal's structure or ground state is in some doubt; see the notes after the results.", "values": {"refractive_index_at_long_wavelengths": 2.41, "electronic_permittivity": 5.8, "refractive_index_at_589_nm": 2.54, "refractive_index_at_589_nm_by_polarisation": {"along a": 2.57, "along b": 2.49, "along c": 2.56}, "birefringence_at_long_wavelengths": 0.071, "birefringence_at_589_nm": 0.08, "abbe_number": null, "onset_of_direct_absorption_at_1_per_μm_eV": 2.75, "onset_above_band_gap_eV": 0.67, "onset_of_direct_absorption_at_10_per_μm_eV": 4.04, "direct_absorption_at_589_nm_per_μm": 0, "efficiency_of_an_ideal_solar_cell_0.5_μm_thick_by_direct_absorption_percent": 5.9}, "structure": {"cell": {"a": 3.984, "b": 13.522, "c": 10.139}, "sites": [["Ba", "4c", 0, 0.256, 0.25], ["Er", "4a", 0, 0, 0], ["Cu", "4c", 0, 0.5322, 0.25], ["S", "4c", 0, 0.9351, 0.25], ["S", "8f", 0, 0.3696, 0.562]], "relaxed_in": "r²SCAN", "starting_structure": "a calculated one from the Materials Project"}, "ground_state": {"method": "r²SCAN", "program": "our DFT code", "energy_above_hull_meV_per_atom": 0, "magnetic_order_without_4f_moments": "none"}, "notes_on_the_results": {"notes": ["Every transition is moved up by 0.76 eV, which makes the least direct gap 2.33 eV, as in HSE06. The band gap in HSE06 is 2.08 eV, and without phonons nothing is absorbed between the two.", "The transition across r²SCAN's least direct gap, at the zone-boundary point k = (0, 1, 0), is forbidden or nearly so: its Kane energy 2|p|²/m is under 0.01 eV. The first transition at that point whose mean Kane energy is 1 eV or more lies 1.83 eV higher.", "Direct absorption that is under 1 per μm, but can still matter in a thick piece, begins at the least direct gap of 2.33 eV.", "Some polarisation reaches 1 per μm at 2.70 eV, and at 3.20 eV all of them do, a spread of 0.50 eV. By axis, it is first reached at 2.82 eV along a, 2.70 eV along b and 3.20 eV along c.", "Up to 9 eV, the mean ε₂, smoothed, has peaks of 11 at 4.7 eV and 7.8 at 8.0 eV.", "The mean index rises by 0.1249 from 656 to 486 nm, for an Abbe number of 12.4, which doesn't count, since the crystal absorbs at or near those wavelengths.", "Sunlight (AM1.5G) offers 13.0 mA/cm² above the band gap of 2.08 eV, of which a film 500 nm thick on a mirror, with no reflection at its front, absorbs 3.7 by direct transitions. With only the radiative loss of a perfect absorber with that gap, a film's efficiency would be 5.9%.", "The remaining notes are on the crystal's structure and ground state.", "Learned potentials relaxed some other structures of this formula and put them higher, and DFT didn't calculate them, so one may still be lower."], "on_the_method": {"known_error": "We have no test with 4f electrons held in the core, and in our tests on 54 other crystals with direct gaps over 1.2 eV, it missed the refractive index measured below the gap by 3% on average."}}, "run_times": {"this_property": ["Our DFT code, HSE06 single point with band energies (12 atoms, 81 k-points, bands at 4 k-points): 3.6 min on 16 vCPUs (AMD EPYC).", "Our DFT code, r²SCAN single point with independent-particle optics, 2 runs (12 atoms, 81 k-points): 14 s (1 k-point for the optics, 41 empty bands) and 7.2 min (72 empty bands) on 4 vCPUs (AMD EPYC).", "Together these used 88 vCPU-minutes."]}}